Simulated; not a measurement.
{"formula": "RbLiN2H4S2O6", "space_group": "P-1", "property": "band gap under pressure", "method": {"name": "r²SCAN, from cells of slightly less and more volume with the shape and atoms relaxed, at 0 K", "program": "dft", "known_error": "In our tests of r²SCAN on nine mostly stiff crystals without moments, the gap's dE/d ln V was on average 1.0 eV from the measured one and its dE/dP 7 meV per GPa, though a soft crystal's error per GPa can be many times that."}, "notes": ["The remaining notes are on the crystal's structure and ground state.", "The gap in r²SCAN is typically 20 to 30% too narrow, by our tests."], "values": {"gap_slope_with_pressure_meV_per_GPa": 163, "gap_slope_with_log_volume_eV": -3.55, "least_direct_gap_slope_with_log_volume_eV": -3.67, "hydrostatic_bulk_modulus_GPa": 21.8}, "structure": {"cell": {"a": 7.811, "b": 9.785, "c": 10.816, "alpha": 108.94, "beta": 92.8, "gamma": 98.53}, "sites": [["Rb", "2i", 0.2204, 0.4049, 0.3417], ["Rb", "2i", 0.236, 0.396, 0.8562], ["Li", "2i", 0.1072, 0.7738, 0.9492], ["Li", "2i", 0.1196, 0.7896, 0.4579], ["N", "2i", 0.1607, 0.0686, 0.8427], ["N", "2i", 0.3829, 0.8397, 0.2226], ["N", "2i", 0.3936, 0.8287, 0.733], ["N", "2i", 0.4415, 0.2148, 0.5394], ["H", "2i", 0.0308, 0.0272, 0.827], ["H", "2i", 0.2274, -0.005, 0.7833], ["H", "2i", 0.3095, 0.921, 0.2505], ["H", "2i", 0.4519, 0.851, 0.1473], ["H", "2i", 0.4375, 0.324, 0.5752], ["H", "2i", 0.4683, 0.8439, 0.662], ["H", "2i", 0.4676, 0.8391, 0.8174], ["H", "2i", 0.5026, 0.817, 0.389], ["S", "2i", 0.2347, 0.1067, 0.998], ["S", "2i", 0.2405, 0.1214, 0.4921], ["S", "2i", 0.2581, 0.6768, 0.1735], ["S", "2i", 0.2705, 0.6651, 0.6754], ["O", "2i", 0.1242, 0.2123, 0.5697], ["O", "2i", 0.1371, 0.2182, 0.0717], ["O", "2i", 0.1359, 0.6605, 0.0599], ["O", "2i", 0.1636, 0.6722, 0.286], ["O", "2i", 0.1599, 0.6682, 0.5635], ["O", "2i", 0.17, 0.6543, 0.7837], ["O", "2i", 0.2089, 0.1009, 0.3522], ["O", "2i", 0.2041, 0.9754, 0.0365], ["O", "2i", 0.245, 0.9853, 0.5186], ["O", "2i", 0.3768, 0.5721, 0.1414], ["O", "2i", 0.3772, 0.5503, 0.6359], ["O", "2i", 0.4195, 0.164, 0.0058]], "relaxed_in": "r²SCAN", "starting_structure": "a measured one from the Crystallography Open Database"}, "ground_state": {"method": "r²SCAN", "program": "dft", "energy_above_hull_meV_per_atom": 74, "band_gap_eV": 6.1, "magnetic_order": "none"}, "notes_on_the_results": {"notes": ["With 2% less and more volume (steps of 0.02 in ln V), and the shape and atoms relaxed, the pressure changes by +0.46 and −0.41 GPa, which is a bulk modulus of 21.8 GPa. Each 1% of volume changes a by 0.42%, b by 0.34% and c by 0.18%, and the angles too.", "The r²SCAN gap changes by +71 meV when squeezed and by −71 meV when stretched, so dE/d ln V is −3.55 eV and dE/dP is 162.6 meV per GPa.", "The least direct gap changes by +74 meV when squeezed and by −73 meV when stretched, so its dE/d ln V is −3.67 eV and its dE/dP is 168.0 meV per GPa."]}, "run_times": {"this_property": ["r²SCAN relaxation in a fixed cell, 9 runs (64 atoms, 60 k-points): from 50 s (5 steps) to 4.6 min (8 steps) on 16 vCPUs, summing to 23 min.", "r²SCAN single point with band energies, 3 runs (64 atoms, bands at 64 k-points): from 28 s to 94 s (both of those: 12 k-points) on 16 vCPUs, summing to 3.2 min.", "Together these used 7.0 vCPU-hours."]}}